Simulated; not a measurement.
{"formula": "Cs2KCu2Br7", "space_group": "I4/mmm", "property": "relaxed structure and formation energy", "method": {"name": "r²SCAN+rVV10", "program": "dft"}, "notes": ["A learned potential took the relaxation's first steps, and DFT finished it. No distortion of lower symmetry was looked for, except any that an order of spins or orbitals brings, so the crystal may be unstable against one.", "The hull is built from a list of measured and predicted phases of these elements, in the same method. Most of those were relaxed by a learned potential and then loosely by DFT, which in a few left the potential's cell as it was.", "In our tests the cohesive energies of 22 transition metals missed by 0.4 eV per atom on average, and a compound carries its elements' errors in proportion.", "The states at the Fermi level are averaged over about 0.1 eV.", "A label such as Br1 counts that element's sites, in the structure's order.", "The formation energy is relative to bcc Cs, bcc K, fcc Cu and solid Br₂.", "Our list of phases has no other structure of this formula, so none was compared."], "caution": "Some of these results are doubtful; see the notes after them.", "values": {"formation_energy_eV_per_atom": -1.227, "energy_above_hull_meV_per_atom": 34, "cohesive_energy_eV_per_atom": 2.99, "band_gap_eV": 0.0, "states_at_fermi_level_per_eV_per_atom": 0.21, "unenhanced_sommerfeld_coefficient_mJ_per_K2_per_mol_of_atoms": 0.5, "density_g_per_cm3": 4.54, "volume_Å3_per_atom": 30.2, "magnetic_order": "none", "dimensions_of_bonding": 3, "is_polar": false, "nearest_neighbours_Å": {"Cu–Br": 2.52, "K–Br": 3.5, "Cs–Br": 3.61}, "neighbours": {"Cs": "9 Br (5 at 3.61 and 4 at 3.66 Å)", "K": "12 Br (8 at 3.50 and 4 at 3.66 Å) [KBr₁₂ cuboctahedron]", "Cu": "6 Br (2 at 2.52 and 4 at 2.59 Å) [CuBr₆ octahedron, angles 87 to 93°]", "Br1": "2 Cu at 2.52 Å (180° apart) and 4 K at 3.66 Å", "Br2": "1 Cu at 2.52 Å and 5 Cs (1 at 3.61 and 4 at 3.66 Å)", "Br3": "2 Cu at 2.59 Å (173° apart), 2 K at 3.50 Å and 2 Cs at 3.61 Å"}, "lowest_mixture_of_other_formulas": [{"formula": "CsCuBr3", "space_group": "I4/mmm", "share_of_atoms": 0.833, "formation_energy_eV_per_atom": -1.117, "structure_is_by_analogy": true}, {"formula": "KBr", "space_group": "Fm-3m", "share_of_atoms": 0.167, "formation_energy_eV_per_atom": -1.979, "structure_is_from": "the Materials Project"}], "energy_above_that_mixture_meV_per_atom": 34}, "structure": {"cell": {"a": 5.177, "c": 27.037}, "sites": [["Cs", "4e", 0, 0, 0.1802], ["K", "2a", 0, 0, 0], ["Cu", "4e", 0, 0, 0.407], ["Br", "2b", 0, 0, 0.5], ["Br", "4e", 0, 0, 0.3138], ["Br", "8g", 0, 0.5, 0.0872]], "relaxed_in": "r²SCAN+rVV10", "before_relaxation": {"source": "a calculated one from the Alexandria database", "space_group": "I4/mmm", "cell": {"a": 5.293, "c": 27.619}, "sites": [["Cs", "4e", 0, 0, 0.1791], ["K", "2a", 0, 0, 0], ["Cu", "4e", 0, 0, 0.4074], ["Br", "2b", 0, 0, 0.5], ["Br", "4e", 0, 0, 0.3156], ["Br", "8g", 0, 0.5, 0.0866]]}}, "notes_on_the_results": {"notes": ["Through its 6 Br, Cu shares corners with 5 Cu (Cu–Br–Cu 173 to 180°). That count leaves out Cs and K.", "No lower state came from starting with parallel or opposed spins.", "By the formula's charges, there are holes on its Cu or its anions, which r²SCAN+rVV10 may spread too far. So the real crystal may have moments or a gap, as most other salts with such holes do in our calculations."], "on_the_method": {"known_error": "On compounds with a large volume per atom in our tests, it missed measured formation enthalpies by 0.06 eV per atom and volumes by 1.7% on average. Its competing phases and elements may have used any of our builds. Put on one zero, their energies agreed within 0.13 meV per atom in nine of ten, but about one magnetic run in fifty ended in another state."}}, "run_times": {"relaxation_and_ground_state": ["The learned potential PET-MAD, first guess at the structure, which DFT may not use (12 atoms): 10 s on 4 vCPUs (AMD EPYC).", "r²SCAN+rVV10 single point, 8 runs (12 atoms): from 11 s (64 k-points, light settings) to 42 s (64 k-points, spin-polarised, light settings) on 4 vCPUs (Intel Xeon), summing to 3.3 min.", "r²SCAN+rVV10 single point, 9 runs: from 10 s (24 atoms, 32 k-points, spin-polarised, light settings) to 30 s (24 atoms, 36 k-points, spin-polarised, light settings) on 16 vCPUs (Intel Xeon), summing to 2.8 min.", "r²SCAN+rVV10 relaxation (12 atoms, 100 k-points, 4 steps): 9 s on 16 vCPUs (Intel Xeon).", "r²SCAN+rVV10 single point with band energies (12 atoms, 128 k-points, bands at 91 k-points): 22 s on 16 vCPUs (Intel Xeon).", "Together these used 68 vCPU-minutes."]}}